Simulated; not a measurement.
{"material": "amorphous MgSrO₂ on monolayer WSe₂", "family": "amorphous insulators on monolayer channels", "design": {"channel": "WSe2", "host": "Sr", "guest": "Mg", "share": 0.5, "nitrogen": 0}, "what": "one periodic stack of amorphous MgSrO₂ and monolayer WSe₂, with two interfaces", "formula": "Mg34Sr34W12H8O72Se24", "method": "A stack is periodic, with one perfect trigonal prismatic sheet of 12 formula units between the two faces of a film of the insulator. The film was melted and quenched alone by the learned potential PET-MAD, with every mass set to 25 u, and four hydrogens on each face, which extra anions balance (two H₂O in an oxide). Restraints kept it within 21 Å, the anions apart, and each hydrogen on an anion near its face. That potential, with D3's dispersion, laid the sheet on the film and set the stack's height. Then r²SCAN+rVV10 relaxed its atoms for up to about eight steps at Γ, and r²SCAN at one other k-point lined up the sheet and the film's middle by the potentials at their atoms. The insulator's edges are medians over 6 cells of the glass alone, which PET-MAD quenched and r²SCAN relaxed. They are from PBE0 with 1/ε∞ of exact exchange, in one snapshot of PET-MAD's zero-point and 300 K vibrations. The sheet is cut from the 2H crystal, as r²SCAN+rVV10 relaxes that. Its edges are the free sheet's in HSE06, each moved as spin–orbit coupling moves r²SCAN's. The code is our DFT code, but for the crystal, the spin–orbit shifts and the glass's ε∞, which are VASP's.", "check_against_measurements": {"summary": "This method failed its check, against 20 barriers for holes by photoemission on MoS₂ and WS₂ of one or more layers. A change of insulator was 1.31 eV off (root mean square), where 0.5 was allowed and predicting no change gives 1.28. The values were 1.0 eV off, and the worst, one each of TiO₂ and ZnO, 2.5 eV. Three changes of channel on silica were 0.95 eV off, against 0.57. Six conduction edges by internal photoemission were from 0.4 eV too low to 1.4 eV too high. These figures are from before hydrogen was tethered to the anions in the melt. The channel's gap, which the barrier for electrons subtracts, is unchecked, as are the density, the permittivity and the bonds.", "properties": {}}, "caveats": ["The barriers rest on the dipoles of the film's faces, which the potential and the assumed amount of hydrogen set, and the standard errors leave that out. The potential feels no long-range field, and nothing keeps a film unpolarised. So a stack's barriers are for the film's middle, between faces whose own can differ by 2 eV. An insulator that is grown on a sheet may meet it quite differently, and its screening of the sheet's gap isn't included.", "A stack has a gap if r²SCAN gives it over 0.3 eV at its one k-point. The others are averaged in, and the mean is unsound if they are the majority.", "By our own rule, a cell is partly crystallised if its cations' strongest Bragg peak is over half a perfect crystal's. Glassy ones have 0.15 to 0.4 of it, and some lie between.", "The hybrid's gaps of these glasses can miss those of real films by about 2 eV either way. Silica's is 9.9 eV against a measured 8.9 (Afanas'ev and Stesmans, 2000).", "The quick quench leaves defects in some films, such as molecules of water, or silicon with under four anions."], "this_stack": {"electron_barrier_ev": 2.654, "hole_barrier_ev": 0.504, "r2scan_gap_at_one_k_point_ev": 0.961}, "mean_of_all_stacks": {"electron_barrier_ev": 2.59, "hole_barrier_ev": 0.567, "percent_with_a_gap": 87.5}, "partly_crystallised": false, "strongest_bragg_peak_of_the_cations": 0.181, "closest_pair_across_without_hydrogen": {"atoms": "Se–O", "angstrom": 2.9}, "hydrogens_on_no_anion": 0, "oxygens_with_two_or_more_hydrogens": 0, "quench_ps": 15.3, "structure_from_learned_potential": {"lattice_angstrom": [[11.424, 0.0, 0.0], [-5.712, 9.894, 0.0], [0.0, 0.0, 27.463]], "sites_fractional": [["W", 0.1829, 0.6667, 0.0604], ["Se", 0.8475, 0.332, 0.9994], ["Se", 0.8483, 0.3333, 0.1206], ["W", 0.3476, 0.9985, 0.0614], ["Se", 0.0153, 0.6649, 0.0002], ["Se", 0.0149, 0.6654, 0.12], ["W", 0.1828, 0.1679, 0.0602], ["Se", 0.8486, 0.8329, 0.9996], ["Se", 0.8467, 0.8339, 0.1183], ["W", 0.3493, 0.5003, 0.06], ["Se", 0.016, 0.1673, 0.9991], ["Se", 0.0151, 0.1674, 0.1195], ["W", 0.5144, 0.8326, 0.0601], ["Se", 0.1825, 0.5003, 0.9997], ["Se", 0.1818, 0.4994, 0.1207], ["W", 0.513, 0.3327, 0.0602], ["Se", 0.1833, 0.0007, 0.0005], ["Se", 0.1805, 0.9998, 0.121], ["W", 0.6793, 0.6656, 0.059], ["Se", 0.3482, 0.3332, 0.9991], ["Se", 0.3482, 0.3338, 0.121], ["W", 0.8481, 0.0013, 0.0594], ["Se", 0.5138, 0.6669, 0.9984], ["Se", 0.5156, 0.6664, 0.1207], ["W", 0.6818, 0.1661, 0.0605], ["Se", 0.3481, 0.8339, 0.9999], ["Se", 0.3486, 0.8323, 0.1215], ["W", 0.8477, 0.4988, 0.0597], ["Se", 0.513, 0.1641, 0.0019], ["Se", 0.5154, 0.1672, 0.1213], ["W", 0.0156, 0.8329, 0.06], ["Se", 0.6801, 0.4978, 0.9989], ["Se", 0.6806, 0.4996, 0.1192], ["W", 0.0152, 0.3339, 0.0599], ["Se", 0.6805, 0.9997, 0.9992], ["Se", 0.6818, 0.9996, 0.1204], ["Sr", 0.1179, 0.7996, 0.5752], ["O", 0.3214, 0.7874, 0.819], ["O", 0.3995, 0.5813, 0.5546], ["O", 0.3247, 0.1185, 0.8036], ["Sr", 0.0155, 0.2322, 0.7485], ["O", 0.0892, 0.3918, 0.333], ["Sr", 0.8492, 0.2797, 0.3227], ["Mg", 0.1677, 0.3297, 0.4701], ["O", 0.7481, 0.5926, 0.8376], ["Sr", 0.4149, 0.8618, 0.5436], ["Mg", 0.8843, 0.8906, 0.7329], ["O", 0.5946, 0.6466, 0.6516], ["Mg", 0.0034, 0.7065, 0.2511], ["O", 0.4452, 0.8241, 0.444], ["Sr", 0.5903, 0.9613, 0.2425], ["Sr", 0.3291, 0.4952, 0.6665], ["O", 0.0665, 0.5163, 0.881], ["Sr", 0.8833, 0.5213, 0.773], ["Sr", 0.7332, 0.4085, 0.2329], ["O", 0.979, 0.8051, 0.419], ["O", 0.8464, 0.4379, 0.5174], ["O", 0.0311, 0.9037, 0.683], ["Mg", 0.803, 0.1311, 0.6649], ["O", 0.7199, 0.8481, 0.2529], ["Mg", 0.225, 0.6564, 0.7632], ["O", 0.9626, 0.0201, 0.3473], ["O", 0.5175, 0.3728, 0.5725], ["Mg", 0.6935, 0.2482, 0.7177], ["Sr", 0.1155, 0.0342, 0.4871], ["O", 0.6535, 0.5648, 0.4495], ["O", 0.1618, 0.4734, 0.7862], ["Mg", 0.211, 0.5327, 0.5626], ["O", 0.1516, 0.5454, 0.6262], ["O", 0.8124, 0.6659, 0.725], ["Mg", 0.3582, 0.3814, 0.5569], ["Mg", 0.0591, 0.9187, 0.3611], ["O", 0.9686, 0.2052, 0.8379], ["O", 0.8613, 0.1901, 0.5964], ["O", 0.989, 0.9927, 0.2188], ["O", 0.293, 0.2729, 0.4959], ["Sr", 0.1588, 0.9163, 0.7601], ["O", 0.6942, 0.1911, 0.2542], ["O", 0.7105, 0.8257, 0.7753], ["O", 0.6925, 0.6976, 0.3485], ["O", 0.0116, 0.0345, 0.5645], ["Sr", 0.5195, 0.761, 0.8296], ["Mg", 0.6879, 0.6442, 0.7784], ["O", 0.0052, 0.1548, 0.4514], ["Sr", 0.7991, 0.9543, 0.517], ["O", 0.3597, 0.6937, 0.7127], ["Mg", 0.5654, 0.7042, 0.5892], ["Mg", 0.1219, 0.3903, 0.8508], ["Mg", 0.3068, 0.426, 0.7835], ["O", 0.0796, 0.3768, 0.5219], ["O", 0.2865, 0.469, 0.4228], ["O", 0.4473, 0.181, 0.2539], ["Mg", 0.8334, 0.9882, 0.8237], ["O", 0.534, 0.2235, 0.4331], ["Sr", 0.5268, 0.3994, 0.8563], ["Sr", 0.4653, 0.1737, 0.5155], ["Mg", 0.8695, 0.0477, 0.401], ["Sr", 0.5928, 0.844, 0.6979], ["Mg", 0.1586, 0.5094, 0.3884], ["Sr", 0.8518, 0.8687, 0.6215], ["O", 0.878, 0.6438, 0.6213], ["O", 0.2003, 0.792, 0.2516], ["O", 0.6526, 0.0547, 0.5065], ["Sr", 0.4784, 0.0456, 0.8221], ["O", 0.1002, 0.6811, 0.7164], ["Sr", 0.1763, 0.2514, 0.3428], ["Mg", 0.9193, 0.7523, 0.8562], ["Sr", 0.7808, 0.2324, 0.8585], ["O", 0.0952, 0.8235, 0.8973], ["O", 0.2269, 0.6847, 0.3566], ["Mg", 0.4144, 0.3324, 0.2669], ["Sr", 0.9109, 0.4252, 0.6244], ["O", 0.8455, 0.6731, 0.21], ["O", 0.25, 0.984, 0.3475], ["Sr", 0.9631, 0.6153, 0.3533], ["Mg", 0.6198, 0.5075, 0.3278], ["Sr", 0.7481, 0.4209, 0.4311], ["Mg", 0.8338, 0.8539, 0.3084], ["O", 0.3823, 0.1449, 0.67], ["O", 0.9993, 0.0011, 0.7853], ["O", 0.4998, 0.5098, 0.7815], ["O", 0.6194, 0.8952, 0.5969], ["O", 0.6612, 0.3785, 0.6771], ["Mg", 0.7043, 0.5646, 0.667], ["Sr", 0.2257, 0.8045, 0.4388], ["Mg", 0.6741, 0.0824, 0.5774], ["Sr", 0.1447, 0.5262, 0.262], ["Mg", 0.6804, 0.6753, 0.2313], ["Sr", 0.1747, 0.1327, 0.6562], ["O", 0.9772, 0.8031, 0.304], ["Sr", 0.8574, 0.2484, 0.4773], ["O", 0.4829, 0.9231, 0.3179], ["Mg", 0.287, 0.8442, 0.3163], ["Sr", 0.1427, 0.1142, 0.8535], ["O", 0.5687, 0.2192, 0.8886], ["Sr", 0.4887, 0.7528, 0.3623], ["O", 0.304, 0.8542, 0.6237], ["O", 0.2792, 0.3621, 0.853], ["O", 0.8792, 0.3021, 0.7013], ["Sr", 0.4403, 0.3709, 0.4244], ["Mg", 0.0557, 0.1823, 0.2239], ["O", 0.5828, 0.4984, 0.2556], ["O", 0.0046, 0.4967, 0.4263], ["Mg", 0.233, 0.7025, 0.6669], ["Sr", 0.1981, 0.0093, 0.2541], ["Sr", 0.5059, 0.6587, 0.4755], ["O", 0.7563, 0.1349, 0.3977], ["O", 0.6117, 0.0669, 0.6879], ["O", 0.6639, 0.9962, 0.8422], ["O", 0.1847, 0.6702, 0.5234], ["O", 0.9456, 0.5245, 0.2713], ["Sr", 0.5034, 0.1536, 0.3473], ["Mg", 0.5297, 0.2717, 0.6264], ["Mg", 0.7757, 0.7394, 0.415], ["Mg", 0.9731, 0.717, 0.684], ["O", 0.7048, 0.7391, 0.5424], ["O", 0.0336, 0.7227, 0.8112], ["O", 0.2487, 0.3083, 0.7237], ["Mg", 0.1547, 0.7171, 0.8578], ["O", 0.8873, 0.9041, 0.8771], ["O", 0.9699, 0.2854, 0.2337], ["Sr", 0.4513, 0.2851, 0.741], ["Sr", 0.7267, 0.5484, 0.5423], ["O", 0.2148, 0.3208, 0.6044], ["Mg", 0.6147, 0.9912, 0.4391], ["Mg", 0.0316, 0.5189, 0.4962], ["O", 0.4296, 0.3531, 0.3385], ["O", 0.8554, 0.0094, 0.689], ["Mg", 0.0407, 0.2269, 0.5727], ["O", 0.7223, 0.8785, 0.4333], ["O", 0.2623, 0.9524, 0.5103], ["O", 0.7283, 0.4202, 0.344], ["O", 0.6662, 0.2775, 0.786], ["O", 0.2227, 0.2468, 0.2562], ["Mg", 0.4464, 0.0214, 0.65], ["O", 0.539, 0.1265, 0.5914], ["H", 0.5297, 0.174, 0.2497], ["H", 0.8912, 0.939, 0.2238], ["H", 0.8844, 0.7446, 0.1862], ["H", 0.8728, 0.2498, 0.2295], ["H", 0.8524, 0.8975, 0.9094], ["H", 0.1082, 0.8497, 0.9307], ["H", 0.5405, 0.1876, 0.9213], ["H", 0.0446, 0.5107, 0.915]]}, "structure_after_r2scan": {"lattice_angstrom": [[11.424, 0.0, 0.0], [-5.712, 9.894, 0.0], [0.0, 0.0, 27.463]], "sites_fractional": [["W", 0.1862, 0.6644, 0.0632], ["Se", 0.8513, 0.331, 0.0013], ["Se", 0.8521, 0.3313, 0.1236], ["W", 0.3516, 0.9963, 0.064], ["Se", 0.0187, 0.6627, 0.0024], ["Se", 0.0187, 0.664, 0.1236], ["W", 0.1861, 0.1658, 0.0627], ["Se", 0.8526, 0.8307, 0.0009], ["Se", 0.8502, 0.8332, 0.1211], ["W", 0.3519, 0.497, 0.0628], ["Se", 0.0205, 0.1666, 0.0009], ["Se", 0.0182, 0.1656, 0.1221], ["W", 0.5188, 0.8317, 0.0625], ["Se", 0.1867, 0.4988, 0.0019], ["Se", 0.185, 0.4968, 0.124], ["W", 0.5173, 0.3304, 0.0629], ["Se", 0.1869, 0.9989, 0.0029], ["Se", 0.184, 0.9975, 0.1239], ["W", 0.6852, 0.6641, 0.0616], ["Se", 0.3523, 0.3314, 0.0015], ["Se", 0.3519, 0.331, 0.1242], ["W", 0.8522, 0.9991, 0.0612], ["Se", 0.5175, 0.6643, 0.0015], ["Se", 0.5198, 0.6647, 0.1233], ["W", 0.6858, 0.1647, 0.0627], ["Se", 0.3514, 0.8313, 0.0021], ["Se", 0.3529, 0.8303, 0.1246], ["W", 0.8515, 0.4971, 0.0625], ["Se", 0.5165, 0.1623, 0.0037], ["Se", 0.5197, 0.1647, 0.1244], ["W", 0.018, 0.8304, 0.0627], ["Se", 0.6842, 0.4958, 0.0013], ["Se", 0.6845, 0.4976, 0.1227], ["W", 0.0188, 0.3325, 0.0622], ["Se", 0.6841, 0.9982, 0.0009], ["Se", 0.687, 0.9986, 0.123], ["Sr", 0.1157, 0.8064, 0.5746], ["O", 0.3256, 0.7896, 0.8189], ["O", 0.3957, 0.582, 0.5549], ["O", 0.3282, 0.1224, 0.8036], ["Sr", 0.0154, 0.2368, 0.7492], ["O", 0.0856, 0.3852, 0.3319], ["Sr", 0.8466, 0.2763, 0.323], ["Mg", 0.1711, 0.3379, 0.4686], ["O", 0.7503, 0.5933, 0.8389], ["Sr", 0.4138, 0.8656, 0.5437], ["Mg", 0.8846, 0.8933, 0.7328], ["O", 0.5972, 0.6509, 0.6512], ["Mg", 0.0084, 0.7049, 0.2483], ["O", 0.4426, 0.8225, 0.4437], ["Sr", 0.5856, 0.9574, 0.244], ["Sr", 0.3287, 0.4953, 0.6649], ["O", 0.0776, 0.5235, 0.8838], ["Sr", 0.8891, 0.5251, 0.7731], ["Sr", 0.73, 0.4071, 0.2393], ["O", 0.976, 0.8009, 0.4145], ["O", 0.8358, 0.4307, 0.5131], ["O", 0.029, 0.9041, 0.6822], ["Mg", 0.7973, 0.1307, 0.666], ["O", 0.7223, 0.8487, 0.2484], ["Mg", 0.2271, 0.6594, 0.7628], ["O", 0.9587, 0.0189, 0.3423], ["O", 0.516, 0.372, 0.5717], ["Mg", 0.6892, 0.2495, 0.7192], ["Sr", 0.1188, 0.0438, 0.486], ["O", 0.6519, 0.5643, 0.4472], ["O", 0.1612, 0.4774, 0.7873], ["Mg", 0.2073, 0.5361, 0.5614], ["O", 0.1488, 0.5422, 0.6259], ["O", 0.8136, 0.665, 0.7254], ["Mg", 0.3567, 0.382, 0.5568], ["Mg", 0.0559, 0.9169, 0.3575], ["O", 0.971, 0.209, 0.8394], ["O", 0.8605, 0.1953, 0.598], ["O", 0.9854, 0.987, 0.2133], ["O", 0.2947, 0.2793, 0.4947], ["Sr", 0.159, 0.9196, 0.7595], ["O", 0.6943, 0.1884, 0.2531], ["O", 0.7134, 0.8268, 0.7762], ["O", 0.6873, 0.6972, 0.3465], ["O", 0.0065, 0.0364, 0.5618], ["Sr", 0.5212, 0.7598, 0.8295], ["Mg", 0.6912, 0.6455, 0.7791], ["O", 0.0174, 0.1647, 0.4431], ["Sr", 0.7941, 0.9512, 0.5165], ["O", 0.3582, 0.692, 0.7116], ["Mg", 0.5632, 0.7055, 0.589], ["Mg", 0.1252, 0.3948, 0.8519], ["Mg", 0.3092, 0.4332, 0.7832], ["O", 0.0775, 0.3779, 0.5205], ["O", 0.2892, 0.4769, 0.4207], ["O", 0.4465, 0.1822, 0.2507], ["Mg", 0.8355, 0.9889, 0.8238], ["O", 0.5303, 0.2253, 0.4305], ["Sr", 0.5316, 0.3897, 0.8509], ["Sr", 0.4689, 0.1775, 0.5142], ["Mg", 0.8687, 0.046, 0.398], ["Sr", 0.5923, 0.8424, 0.699], ["Mg", 0.1536, 0.5065, 0.3869], ["Sr", 0.8494, 0.8705, 0.6212], ["O", 0.8763, 0.6435, 0.621], ["O", 0.2058, 0.7948, 0.2478], ["O", 0.6543, 0.0581, 0.5047], ["Sr", 0.4807, 0.0444, 0.8193], ["O", 0.0988, 0.6815, 0.7161], ["Sr", 0.1746, 0.2478, 0.3462], ["Mg", 0.9214, 0.7519, 0.8579], ["Sr", 0.7798, 0.2316, 0.8585], ["O", 0.0929, 0.8123, 0.9013], ["O", 0.219, 0.6811, 0.3544], ["Mg", 0.4096, 0.3302, 0.2662], ["Sr", 0.9096, 0.4262, 0.627], ["O", 0.8529, 0.6862, 0.2067], ["O", 0.2466, 0.9862, 0.3424], ["Sr", 0.9614, 0.6148, 0.3517], ["Mg", 0.6145, 0.508, 0.3265], ["Sr", 0.7451, 0.4209, 0.4292], ["Mg", 0.8284, 0.8494, 0.3064], ["O", 0.3775, 0.1429, 0.6696], ["O", 0.0023, 0.0075, 0.784], ["O", 0.5022, 0.5122, 0.7803], ["O", 0.6222, 0.8989, 0.5954], ["O", 0.6563, 0.3772, 0.6772], ["Mg", 0.7028, 0.565, 0.6676], ["Sr", 0.2212, 0.8007, 0.4402], ["Mg", 0.6762, 0.0874, 0.5757], ["Sr", 0.1451, 0.519, 0.2619], ["Mg", 0.6799, 0.6733, 0.2287], ["Sr", 0.1701, 0.134, 0.6574], ["O", 0.975, 0.801, 0.3001], ["Sr", 0.86, 0.2481, 0.4733], ["O", 0.4793, 0.9194, 0.3186], ["Mg", 0.2844, 0.8424, 0.3146], ["Sr", 0.1466, 0.1214, 0.8513], ["O", 0.5667, 0.2112, 0.8903], ["Sr", 0.4772, 0.744, 0.364], ["O", 0.3011, 0.8525, 0.6226], ["O", 0.2835, 0.3679, 0.853], ["O", 0.8745, 0.3022, 0.7032], ["Sr", 0.4392, 0.3735, 0.4234], ["Mg", 0.0444, 0.1724, 0.2299], ["O", 0.5766, 0.498, 0.2532], ["O", 0.9998, 0.4925, 0.4245], ["Mg", 0.2304, 0.7008, 0.666], ["Sr", 0.1988, 0.0099, 0.2534], ["Sr", 0.5072, 0.659, 0.4762], ["O", 0.7541, 0.1329, 0.3956], ["O", 0.6049, 0.0647, 0.6914], ["O", 0.6662, 0.996, 0.8435], ["O", 0.1766, 0.6713, 0.5223], ["O", 0.9507, 0.5249, 0.2694], ["Sr", 0.4992, 0.1526, 0.3464], ["Mg", 0.5262, 0.2699, 0.6257], ["Mg", 0.7735, 0.7388, 0.4132], ["Mg", 0.9722, 0.7182, 0.6833], ["O", 0.6978, 0.735, 0.5407], ["O", 0.0385, 0.7286, 0.8121], ["O", 0.2483, 0.3127, 0.7241], ["Mg", 0.1593, 0.7187, 0.8581], ["O", 0.8965, 0.909, 0.8774], ["O", 0.9668, 0.284, 0.2285], ["Sr", 0.4475, 0.2864, 0.7393], ["Sr", 0.7273, 0.5479, 0.5435], ["O", 0.213, 0.3176, 0.604], ["Mg", 0.6136, 0.9889, 0.4377], ["Mg", 0.024, 0.517, 0.4953], ["O", 0.4277, 0.3515, 0.3374], ["O", 0.853, 0.0099, 0.6888], ["Mg", 0.0381, 0.2298, 0.573], ["O", 0.7246, 0.88, 0.4323], ["O", 0.2624, 0.9568, 0.5092], ["O", 0.7252, 0.4193, 0.3386], ["O", 0.6637, 0.2826, 0.7878], ["O", 0.2172, 0.2424, 0.257], ["Mg", 0.4431, 0.0193, 0.6504], ["O", 0.5356, 0.1231, 0.5911], ["H", 0.5267, 0.1719, 0.2469], ["H", 0.8875, 0.9356, 0.2209], ["H", 0.8997, 0.7841, 0.202], ["H", 0.8686, 0.2484, 0.2278], ["H", 0.859, 0.9036, 0.9092], ["H", 0.1113, 0.8507, 0.9333], ["H", 0.5232, 0.1677, 0.9202], ["H", 0.0497, 0.519, 0.9171]]}, "definitions": "The barrier for holes is the channel's valence edge less the insulator's, and that for electrons is the insulator's conduction edge less the channel's. By our own rule, the glass's valence edge passes over one filled level for every 20 anions, which in oxides usually puts it 0.2 to 0.7 eV under the highest, and with nitrogen can put it further. Its conduction edge passes over up to as many empty levels that are spread over fewer than ten atoms.", "run_times": ["r²SCAN and HSE06 on the channel in our DFT code, 2 runs (3 to 12 atoms): 24 to 45 s each on 16 vCPUs (AMD EPYC, Intel Xeon).", "melt, quench and vibrations of the glass with PET-MAD, 6 runs (116 atoms): 2,060 to 2,735 s each on 4 vCPUs (AMD EPYC).", "r²SCAN relaxation of the glass in our DFT code, 6 runs (116 atoms): 131 to 851 s each on 16 vCPUs (AMD EPYC).", "levels of the glass in our DFT code, once with HSE06 and twice with dielectric-dependent PBE0, 6 runs (116 atoms): 345 to 571 s each on 16 vCPUs (AMD EPYC, Intel Xeon).", "melt and quench of the film with PET-MAD, 16 runs (148 atoms): 2,002 to 3,001 s each on 4 vCPUs (AMD EPYC).", "relaxation of the sheet on the film with PET-MAD and D3, 16 runs (184 atoms): 338 to 1,171 s each on 4 vCPUs (AMD EPYC, Intel Xeon).", "r²SCAN+rVV10 relaxation of the stack in our DFT code, 16 runs (184 atoms): 111 to 440 s each on 16 vCPUs (AMD EPYC, Intel Xeon)."]}